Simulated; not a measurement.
{"formula": "V6CrGe", "space_group": "Pm-3", "property": "magnetic ground state among collinear orders", "method": {"name": "r²SCAN", "program": "dft", "known_error": "On metals of V to Ni other than oxides and halides in our tests, it told rightly whether a magnet has a net moment or is an antiferromagnet in 82 of 96, made strong magnets' net moments 14% too large on average, and gave moments to 13 of 22 that have no magnetic order. Its competing phases and elements may have used any of our builds. Put on one zero, their energies agreed within 0.13 meV per atom in nine of ten, but about one magnetic run in fifty ended in another state."}, "notes": ["The moments are spins alone, and a site's is that within a sphere whose radius is about 0.4 of its atom's shortest bond.", "The polarisation is averaged over about 0.1 eV.", "Moments that are too large can reverse the polarisation's sign, as they do in iron.", "r²SCAN puts the magnetic metals Cr, Fe and Co too low in energy beside many of their compounds, so one that has been made can seem unstable, most of all where that element is among its competing phases.", "In our tests r²SCAN made most magnetic metals' net moments too large, a few by over half. A weak moment can be several times too large, and even a large one may not be real."], "caution": "Some of these results are doubtful; see the notes after them.", "values": {"magnetic_order": "ferrimagnetic", "kind_of_order_is_decided_in_this_method": true, "net_moment_μB_per_formula_unit": 0.11, "magnetisation_T": 0.012, "site_moments_μB": {"V": -0.23, "Cr": 1.86}, "spin_polarisation_at_fermi_level_percent": 21, "list_of_orders": [{"order": "parallel spins on Cr", "energy_meV_per_magnetic_atom": 0}, {"order": "spins opposed in 1/3 of the Cr–Cr pairs at 4.72 Å (1.1 μB on Cr)", "energy_meV_per_magnetic_atom": 103}, {"order": "no moments", "energy_meV_per_magnetic_atom": 110}]}, "structure": {"cell": {"a": 4.723}, "sites": [["V", "6f", 0.2435, 0, 0.5], ["Cr", "1a", 0, 0, 0], ["Ge", "1b", 0.5, 0.5, 0.5]], "relaxed_in": "r²SCAN", "starting_structure": "a calculated one from the Alexandria database"}, "ground_state": {"method": "r²SCAN", "program": "dft", "energy_above_hull_meV_per_atom": 19}, "notes_on_the_results": {"notes": ["By their coarse meshes of k-points, the list's energies can be several meV off.", "The sites' moments are largely cancelled by an opposed spin that is spread over the other atoms and between them.", "This is the lowest state found from 16 collinear starts. The list's distances and energies, per Cr, are from rougher runs with fewer k-points, on the structure relaxed from parallel spins. With the two compared states relaxed and with the full k-points, the best other state whose large spins aren't parallel lies 96 meV per Cr higher."]}}